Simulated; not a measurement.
{"formula": "YIn3S6", "space_group": "P2_1/m", "property": "point defect", "of": {"defect": "Mg on Y's site"}, "method": {"name": "DD-RSH-CAM supercell at one k-point, with the atoms held where r²SCAN left them after a search in PBEsol, and corrected for its size", "program": "VASP 6.6.1, with our DFT code for the band gap and the permittivities, and pydefect 0.10.1 for the correction", "known_error": "Four deep acceptors' levels were 0.4 to 1.2 eV deeper than measured."}, "notes": ["Charges from +1 to −1 were calculated, in a supercell of 60 atoms whose images lie 10.8 Å apart. There, at one mean-value k-point, away from Γ, VASP relaxed nine defect structures with PBEsol, and then, with r²SCAN, the best at each charge that the defect held. A relaxation stops, often at its first step in the second functional, once it is predicted to gain under 4 meV more in the first or 8 meV in the second, and that gain is counted. One that runs out of steps may have up to 50 meV left. The size correction (after Kumagai and Oba) uses a static permittivity of 17 to 22 by axis.", "VASP then ran DD-RSH-CAM on four of the defect's structures and on the perfect cell, with the atoms held. Those are the states that were stable in r²SCAN or might become so, and the hybrid hasn't tested any other charge. The valence-band top is the perfect cell's highest level, moved by r²SCAN's step from its k-point to the true top, and the gap of 2.2 eV is DD-RSH-CAM's by our DFT code. DD-RSH-CAM's share of exact exchange falls from 100% at short range to 13% at long range, which is the inverse of the crystal's electronic permittivity, and is half way between at 0.4 Å.", "This Mg has no valence electron left to give once the defect's charge is −1, so at +1 the further holes are on the host's atoms. Only the nearest neighbours are listed, so longer bonds may be left out.", "The remaining notes are on the crystal's structure and ground state.", "The gap in r²SCAN is typically 20 to 30% too narrow, by our tests."], "values": {"host_band_gap_eV": 2.16, "stable_charges": [1, -1], "transition_levels": [{"charges": "+1/-1", "above_valence_band_eV": 1.1, "below_conduction_band_eV": 1.06}]}, "structure": {"cell": {"a": 10.85, "b": 3.852, "c": 11.221, "beta": 111.95}, "sites": [["Y", "2e", 0.2019, 0.25, 0.051], ["In", "2e", 0.334, 0.25, 0.4387], ["In", "2e", 0.5962, 0.25, 0.1692], ["In", "2e", 0.9824, 0.25, 0.7048], ["S", "2e", 0.1049, 0.25, 0.4515], ["S", "2e", 0.2396, 0.25, 0.7976], ["S", "2e", 0.5616, 0.25, 0.3961], ["S", "2e", 0.5895, 0.25, 0.9283], ["S", "2e", 0.7606, 0.25, 0.7449], ["S", "2e", 0.9631, 0.25, 0.101]], "relaxed_in": "r²SCAN", "starting_structure": "a calculated one from the Alexandria database"}, "ground_state": {"method": "r²SCAN", "program": "our DFT code", "energy_above_hull_meV_per_atom": 34, "magnetic_order": "none"}, "notes_on_the_results": {"notes": ["As the Fermi level rises through the gap, the defect's charge goes from +1 to −1. (+1/−1) lies 1.10 eV above the valence-band top and 1.06 eV below the conduction-band bottom. It takes more than one electron at once (negative U), and there the charge 0 lies 0.43 eV higher.", "Counting from the valence-band top, the study from r²SCAN's energies, in HSE06's gap of 2.0 eV, has (+1/−1) at 0.91 eV. That puts (+1/−1) 1.07 eV below HSE06's conduction-band bottom.", "At a charge of −1, it has 8 S at 2.57 to 3.12 Å, where Y had 8 S at 2.75 to 3.02 Å, and lies 0.3 Å off the site. At a charge of +1, it has 5 S at 2.49 to 2.80 Å, where Y had 8 S at 2.75 to 3.02 Å (of which 3 S are now 3.12 to 3.76 Å away), and lies 0.7 Å off the site, and one S atom has moved 0.8 Å towards the defect's site, and two S have formed a bond of 2.12 Å."]}, "run_times": {"this_property": ["Our DFT code, r²SCAN DFPT permittivity and Born charges with their ground state (20 atoms, 40 k-points, further k-points of its own for the field's response): 29 s on 16 vCPUs (AMD EPYC).", "Our DFT code, RPA@r²SCAN dielectric matrix at one q-point with its ground state (20 atoms, 2 k-points, 1,814 empty bands, 150 eV screening cutoff): 78 s on 16 vCPUs (Intel Xeon).", "Our DFT code, DD-RSH-CAM single point (20 atoms, 30 k-points): 3.2 min on 16 vCPUs (Intel Xeon).", "Our DFT code, DD-RSH-CAM's screened stand-in single point with band energies (20 atoms, 30 k-points, bands at 3 k-points): 4.3 min on 16 vCPUs (Intel Xeon).", "Our DFT code, r²SCAN single point (20 atoms, 24 k-points): 14 s on 4 vCPUs (Intel Xeon 6975P-C).", "Our DFT code, HSE06 single point with band energies (20 atoms, 30 k-points, bands at 3 k-points): 3.9 min on 16 vCPUs (AMD EPYC).", "Our DFT code, r²SCAN single point with band energies (20 atoms, 48 k-points, bands at 4 k-points): 21 s on 4 vCPUs (Intel Xeon).", "Our DFT code, r²SCAN DFPT Γ-point phonons, permittivity and Born charges with their ground state (20 atoms, 40 k-points, further k-points of its own for the field's response): 5.2 min on 4 vCPUs (AMD EPYC).", "pydefect, finite-size charge corrections, 15 runs: 2 to 4 s each on 4 vCPUs, summing to 34 s.", "Its runs, timed or not, include those on the perfect crystal, and the semilocal search for the defect's structures."]}}